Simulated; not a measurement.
{"formula": "Zn2Mo3O8", "space_group": "P6_3mc", "property": "Seebeck coefficient against doping and temperature", "of": {"carriers": "electrons"}, "method": {"name": "Boltzmann equation at a constant relaxation time, on HSE06's bands with spin–orbit coupling, as our own script fitted them to its levels and r²SCAN's", "program": "The DFT code and BoltzTraP2 26.3.1", "known_error": "In our only tests with gaps over 1 eV in r²SCAN, on three oxides and TiCoSb, whose gaps reach 2.2 eV, it fell short of all 14 measured coefficients, typically by a third. Our checks add no k-points between the lines that a note describes, so a value can occasionally be off by several times what they show, above all where many bands cross near an edge, as in a supercell."}, "notes": ["Each mass is that of one parabolic band with as many electrons and the same conductivity or Seebeck coefficient.", "The values without an axis are for grains of all orientations side by side.", "While one sign of carrier conducts, the coefficient depends on how the relaxation time changes with energy, and not on its length. The second set of values has scattering in proportion to the density of states, which in doped crystals missed measurements by more, nearly always falling short, and sometimes had the wrong sign.", "Doping only moves the Fermi level in the static crystal's bands, which is crude at 10²¹ per cm³. Phonon drag and polarons are left out, and whether the crystal can be so doped or so heated isn't calculated.", "The remaining notes are on the crystal's structure and ground state.", "In our tests on oxides, the gap in r²SCAN with a U missed measured ones by 0.5 eV on average, and was about as often too wide as too narrow.", "A U works against bonds between atoms of Mo or W, and favours moments in their place: in our tests with r²SCAN, it removed the pairs of MoO₂'s measured structure, and took the real La₂Mo₂O₇ from 9 to 67 meV per atom above the hull. This crystal has such bonds, so its energy above the hull is probably too high."], "caution": "Some of these results are doubtful; see the notes after them.", "structure": {"cell": {"a": 5.773, "c": 9.91}, "sites": [["Zn", "2b", "1/3", "2/3", 0], ["Zn", "2b", "1/3", "2/3", 0.4318], ["Mo", "6c", 0.1454, 0.8546, 0.6982], ["O", "2a", 0, 0, 0.0554], ["O", "2b", "1/3", "2/3", 0.8039], ["O", "6c", 0.1669, 0.8331, 0.3146], ["O", "6c", 0.4882, 0.5118, 0.5831]], "relaxed_in": "r²SCAN+U (U = 2.7 eV on Mo)", "starting_structure": "a measured one from the Crystallography Open Database"}, "values": {"net_doping_per_cm3": [1e+18, 1e+19, 1e+20, 1e+21], "seebeck_coefficient_microvolt_per_K": {"300 K": [-794, -595, -397, -197], "600 K": [-826, -627, -428, -227], "900 K": [-849, -650, -452, -252]}, "seebeck_coefficient_with_scattering_by_density_of_states_microvolt_per_K": {"300 K": [-768, -569, -372, -178], "600 K": [-824, -626, -427, -228], "900 K": [-854, -655, -457, -258]}, "seebeck_coefficient_by_axis_microvolt_per_K": {"a": {"300 K": [-793, -595, -396, -196], "600 K": [-825, -626, -428, -226], "900 K": [-849, -650, -452, -252]}, "c": {"300 K": [null, null, null, null], "600 K": [null, null, null, null], "900 K": [null, null, null, null]}}, "conductivity_over_relaxation_time_1e18_per_ohm_m_s": {"300 K": [0.0047, 0.047, 0.46, 4.4], "600 K": [0.003, 0.03, 0.29, 2.8], "900 K": [0.0021, 0.021, 0.21, 2.0]}, "conductivity_over_relaxation_time_by_axis_1e18_per_ohm_m_s": {"a": {"300 K": [0.0066, 0.066, 0.66, 6.2], "600 K": [0.0042, 0.041, 0.41, 3.9], "900 K": [0.003, 0.03, 0.3, 2.8]}, "c": {"300 K": [null, null, null, null], "600 K": [null, null, null, null], "900 K": [null, null, null, null]}}, "fermi_level_above_the_conduction_band_bottom_eV": {"300 K": [-0.19, -0.13, -0.07, 0.0], "600 K": [-0.42, -0.3, -0.18, -0.06], "900 K": [-0.67, -0.49, -0.31, -0.12]}, "conductivity_mass_in_electron_masses": {"300 K": [6.0, 6.0, 6.1, 6.5], "600 K": [9.5, 9.5, 9.6, 10], "900 K": [13, 13, 13, 14]}, "seebeck_mass_in_electron_masses": {"300 K": [10, 10, 10, 9.3], "600 K": [6.6, 6.5, 6.5, 6.1], "900 K": [5.2, 5.2, 5.2, 4.9]}, "highest_power_factor_over_relaxation_time_1e10_W_per_m_K2_s": {"300 K": 17, "600 K": 14, "900 K": 13}, "doping_at_that_power_factor_per_cm3": {"300 K": 1e+21, "600 K": 1e+21, "900 K": 1e+21}, "seebeck_coefficient_at_that_power_factor_microvolt_per_K": {"300 K": -197, "600 K": -227, "900 K": -252}, "gap_of_these_bands_eV": 2.9}, "ground_state": {"method": "r²SCAN+U", "program": "dft", "energy_above_hull_meV_per_atom": 94, "magnetic_order": "none"}, "notes_on_the_results": {"notes": ["The electrons are so heavy that they may hop rather than move in bands, which the calculation assumes.", "The bands are r²SCAN's, corrected by a fit to HSE06's own levels at 28 k-points. Near the edges the fit misses a point that is left out of it by about 3 meV, on average.", "The bands have a gap of 2.90 eV, against a gap of 1.91 eV in r²SCAN with spin–orbit coupling.", "Within 0.3 eV of their bottom, the conduction bands have minima at M (3 valleys), at L (3 valleys, 0.02 eV higher), at H (2 valleys, with one spin, 0.18 eV higher), at K (2 valleys, with one spin, 0.21 eV higher) and further off at other points. Valleys with a barrier of under 15 meV between them count as one. Where the coupling parts the spins, a valley that is named for a point may lie beside it. Where two bands cross, the interpolation can make the crossing look like a valley.", "The sums count the calculated bands' states within 1.2 eV of the band edges, with BoltzTraP2's limit on the Fermi function's argument (fd._FD_XMAX) set to 60. For the second set, our script finds the mean squared velocity at each energy in bins of 0.005 meV, on up to eight randomly shifted k-meshes.", "BoltzTraP2 interpolated the bands from 72 k-points that symmetry leaves distinct, and misses further points near the edges by about 3 meV. The crystal's lattice planes lie up to 9.9 Å apart, so each k-point near a band edge was put on a line of 16 across the zone, at right angles to those planes. As a check, the sums were repeated with lines of half as many, and with a Fourier series that is smoother from one line to the next, each time with other random shifts. That changes the given tables of Seebeck coefficients and conductivities by 2% or less, with a coefficient's size taken as at least 86 μV/K and at most 500. Any that it changes by over 5%, or doesn't give, is null, as is an axis's coefficient wherever its conductivity is. So is any mass or power factor that rests on one, or itself changes by over 10%, or whose best doping isn't settled.", "The highest power factor is sought among the dopings of 10¹⁷ to 10²¹ per cm³ that give the coefficient the carriers' own sign, and leave the Fermi level within 0.5 eV of the gap. At 300, 600 and 900 K it is still rising at one of those limits."]}, "run_times": {"this_property": ["r²SCAN single point, 2 runs (26 atoms): 19 s (48 k-points) and 20 s (196 k-points) on 4 vCPUs.", "r²SCAN single point with band energies (26 atoms, 48 k-points, bands at 50 k-points): 18 s on 16 vCPUs (AMD EPYC).", "r²SCAN single point with band energies (26 atoms, 48 k-points, bands at 24 k-points): 24 s on 4 vCPUs (AMD EPYC).", "r²SCAN+SOC single point with band energies, 4 runs (26 atoms, 48 k-points): from 23 s (bands at 6 k-points) to 74 s (bands at 54 k-points) on 16 vCPUs, summing to 3.0 min.", "Gaussian-process model of a hybrid's correction to the bands, 3 runs: 1 s each on 4 vCPUs (AMD EPYC), summing to 3 s.", "HSE06+SOC single point with band energies, 4 runs (26 atoms, 18 k-points, light settings): from 2.2 min to 2.6 min (both of those: bands at 6 k-points) on 32 vCPUs (AMD EPYC), summing to 9.3 min.", "BoltzTraP2, band interpolation and Boltzmann transport, 3 runs (26 atoms, 24 bands): from 16 s (72 irreducible k-points) to 33 s (40 irreducible k-points) on 4 vCPUs (AMD EPYC), summing to 80 s.", "BoltzTraP2, band interpolation and search for valleys (26 atoms, 24 bands, 24 irreducible k-points): 2 s on 4 vCPUs (AMD EPYC).", "Together these used 6.0 vCPU-hours."]}}